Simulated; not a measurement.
{"formula": "CaAg2MgF6", "space_group": "P2_1/c", "property": "electric field gradients and quadrupole couplings", "method": {"name": "r²SCAN", "program": "dft", "known_error": "In our tests on 74 crystals, 83 quadrupole couplings of various elements lay typically 10% from the measured ones, and within 25% four times in five, though small ones can be far off."}, "notes": ["The gradients are for atoms at rest. Vzz is the tensor's principal value of largest size. A coupling is the size of eQVzz/h, for the isotope's tabulated quadrupole moment Q (Stone, IAEA, INDC(NDS)-0833, 2021). A site's number counts its element's sites in the structure's order.", "The remaining notes are on the crystal's structure and ground state.", "r²SCAN puts Cu's and Ag's filled d levels too high, so such a compound's gap is typically 1 to 2 eV too narrow, and can close."], "caution": "Some of these results are doubtful; see the notes after them.", "structure": {"cell": {"a": 5.703, "b": 5.812, "c": 9.879, "beta": 124.78}, "sites": [["Ag", "4e", 0.2645, 0.0446, 0.7503], ["Ca", "2a", 0, 0, 0], ["Mg", "2d", 0.5, 0, 0.5], ["F", "4e", 0.1645, 0.0345, 0.2668], ["F", "4e", 0.2759, 0.6937, 0.0524], ["F", "4e", 0.3682, 0.2223, 0.0569]], "relaxed_in": "r²SCAN", "starting_structure": "a calculated one from the Alexandria database"}, "values": {"sites": {"Ag": {"Vzz_1e21_V_per_m2": -3.15, "asymmetry": 0.37}, "Ca": {"Vzz_1e21_V_per_m2": 0.82, "asymmetry": 0.29, "isotope": "43Ca", "quadrupole_coupling_size_MHz": 0.804, "highest_NQR_line_MHz": 0.171}, "Mg": {"Vzz_1e21_V_per_m2": 0.2, "asymmetry": 0.82, "Vzz_axis": "at 77° to its shortest bond (to F)", "isotope": "25Mg", "quadrupole_coupling_size_MHz": 0.986, "highest_NQR_line_MHz": 0.269}, "F1": {"Vzz_1e21_V_per_m2": -2.12, "asymmetry": 0.76}, "F2": {"Vzz_1e21_V_per_m2": -1.14, "asymmetry": 0.92}, "F3": {"Vzz_1e21_V_per_m2": 1.66, "asymmetry": 0.6}}}, "ground_state": {"method": "r²SCAN", "program": "dft", "energy_above_hull_meV_per_atom": 37, "magnetic_order": "none"}, "notes_on_the_results": {"notes": ["Where the asymmetry is near 1, Vzz's sign and axis say little."]}, "run_times": {"this_property": ["r²SCAN single point with electric field gradients (20 atoms, 150 k-points): 8 s on 16 vCPUs (AMD EPYC)."]}}